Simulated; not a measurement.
{"step": "cyclo[CH2CH2CH2CH2CH]* → cyclo[CH2CH2CH2CHCH]* + H*", "face": "C54-TiSi₂(131)", "about": "Part of a network of reactions for the thermal atomic layer deposition of TiSi2 on itself. The slab was cut from the crystal at rev-vdW-DF2's lattice (a = 4.805, b = 8.267, c = 8.541 Å), and is 7.5 Å thick, with its lowest 50% of atoms held and Si and Ti outermost. In rev-vdW-DF2 its surface energy is 10% above that of the lowest face that was tried, (111), at chemical potentials midway between those of the film's equilibria with its two neighbouring solids. In rev-vdW-DF2's tests of this slab with Cl, CO and an adatom, a finer k-mesh than the energies' moved an energy of adsorption by up to 0.01 eV (0.8%), a wider cell (where the site was the same) by 0.008 eV (0.5%), and more held layers by 0.01 eV (0.7%), where the percentages are of those energies' mean size. By rev-vdW-DF2's static energies this ending would take up more Si even at the film's Si-poor limit, so a lone fragment here binds to a face that would probably be partly covered. The film is taken to be this form of the crystal, though it may grow in another, or be amorphous.", "method": "Plane-wave PAW DFT in our DFT code. rev-vdW-DF2 made the structures and vibrations, from starts that learned potentials proposed, and r²SCAN+rVV10, optB88-vdW and RPBE are single points on those structures. optB88-vdW is close kin to rev-vdW-DF2, so their agreement shows little, and RPBE has no dispersion, so it binds large fragments too weakly. A star marks what is adsorbed. Each fragment is alone in its cell on a clean face, where a film that grows is crowded and rough. Energies are electronic, with no zero-point energy unless they say so. The slab is Ti24Si48, with its lowest 36 atoms held, in a cell of 1.11 nm² by 25 Å, with a dipole correction. Its k-mesh is 2×2 shifted for structures and 3×3 shifted for energies, which are extrapolated from a Gaussian smearing of 0.2 eV. Each energy had a search for lower electronic states. rev-vdW-DF2's also tested for a magnet, and the other methods have spin only where it found one. Wavenumbers are with the slab held still, so by the reduced mass the stretch of a bond to one of its atoms is too low, by up to about half where that atom is much the lighter. Reactants and products are each at their lowest found, and apart, from runs that aren't among those timed here. Atoms count as bonded within 1.22 times the sum of their covalent radii plus 0.1 Å, and hollows of different stacking aren't told apart.", "search": "The learned potential PET-MAD began 18 scans and 40 guesses with the bonds half made, and refined the lowest, which it also tried at 24 other places. Another learned potential climbed from 32 copies of the lowest tops. DFT tried 4 of the lowest paths, and a lower one may exist. Moves between sites and conformers are taken to be faster than the step. One calculator jumped between all these structures, which is the likely cause of any warning on its trajectory's energy.", "known_errors": ["Against 15 barriers of small molecules on Ru, Rh, Ir and NiAl, derived from measurements (three are those of functionals that match molecular beams, one of them RPBE), the mean absolute error was 0.41 eV (46% of the mean size) in rev-vdW-DF2, 0.50 (55%) in r²SCAN+rVV10, 0.35 (39%) in optB88-vdW and 0.16 (18%) in RPBE. On average rev-vdW-DF2 put the 7 from the gas 0.56 eV (77%) too low, the 5 splittings on the surface 0.29 eV (31%) too low and the 3 recombinations 0.28 eV (22%) too high. In rev-vdW-DF2, 29 differences between them of over 0.2 eV (0.87 on average) were 58% off, and 86% had the right sign. So rev-vdW-DF2 missed our pass mark (0.2 eV and 25%, with differences under 50% off and 85% right in sign). RPBE met it. Trends between faces are barely tested. No measured case had a halogen, a precursor or a large ligand, or was on Mo or a silicide.", "A random 162 steps were searched again on PET-MAD alone, about three times as hard and from another seed. In rev-vdW-DF2 its top was over 0.1 eV lower (about 14% of a typical barrier) in 24, and that much higher in 11. Only 10 of the lower ones were converged saddles that lead to the products, and those were at most 0.5 eV lower.", "As a test of the program alone, VASP made r²SCAN+rVV10 single points on the same structures for 1099 steps of smaller fragments without spin. Its barriers differed from our DFT code's by a mean 0.004 eV (0.6% of their mean size), and by at most 0.03."], "outcome": "The top is a saddle that was converged on DFT's forces, with a negative curvature along its mode. DFT relaxations from its two sides gave the structures before and after it. Those could stop at 0.05 eV/Å, so either may be a shelf and no true minimum.", "top_above_the_reactants_eV": {"rev-vdW-DF2": 0.69, "r²SCAN+rVV10": 0.8, "optB88-vdW": 0.67, "RPBE": 0.55, "range": "0.25 eV, 37% of their mean size (0.13 eV without RPBE)"}, "reaction_energy_eV": {"rev-vdW-DF2": 0.27, "r²SCAN+rVV10": 0.3, "optB88-vdW": 0.28, "RPBE": 0.24, "range": "0.06 eV, 22% of their mean size (0.03 eV without RPBE)", "signs": "agree"}, "rates": {"about": "By transition-state theory, at kT/h over the highest in free energy of the top and the two sides, with no tunnelling, diffusion or count of equivalent paths. Where two fragments meet, a constant is per site, and is to be multiplied by both coverages. The adsorbate's atoms vibrate harmonically on a rigid slab, with imaginary modes and those under 50 cm⁻¹ raised to that, which understates the entropy of what is loosely bound.", "°C": [200, 300, 400], "forward": {"rev-vdW-DF2_zero_point_change_to_the_top_eV": -0.15, "rev-vdW-DF2_prefactor_over_the_top_at_300_°C_per_s": "7.8e+13", "log10_rate_constant_per_s": {"rev-vdW-DF2": [8.0, 9.1, 9.9], "r²SCAN+rVV10": [6.8, 8.2, 9.1], "optB88-vdW": [8.2, 9.3, 10.1], "RPBE": [9.5, 10.3, 11.0], "range": [2.7, 2.1, 1.9], "range_without_RPBE": [1.4, 1.1, 1.0]}}, "backward": {"rev-vdW-DF2_zero_point_change_to_the_top_eV": -0.01, "rev-vdW-DF2_prefactor_over_the_top_at_300_°C_per_s": "4.8e+13", "log10_rate_constant_per_s": {"rev-vdW-DF2": [9.3, 10.1, 10.7], "r²SCAN+rVV10": [8.4, 9.4, 10.1], "optB88-vdW": [9.6, 10.4, 10.9], "RPBE": [10.4, 11.0, 11.5], "range": [2.0, 1.6, 1.4], "range_without_RPBE": [1.2, 1.0, 0.8]}}}, "in_rev-vdW-DF2": {"apart": {"cyclo[CH2CH2CH2CH2CH]*": "C to 1 Si; H to 1 Ti (×2)", "cyclo[CH2CH2CH2CHCH]*": "C to 1 Si and 1 Ti; H to 1 Ti; C to 1 Si", "H*": "H to 2 Ti"}, "along_the_path": {"before": {"eV_against_the_top_on_the_structures_mesh": -0.38, "parting_C12–H14_Å": 1.17, "bonded": "C to 1 Ti (×2); H to 1 Ti"}, "top": {"eV_against_the_top_on_the_structures_mesh": 0.0, "parting_C12–H14_Å": 1.71, "bonded": "C to 1 Ti (×2); H to 1 Si and 1 Ti"}, "after": {"eV_against_the_top_on_the_structures_mesh": -0.07, "parting_C12–H14_Å": 2.26, "bonded": "C to 1 Ti (×2); H to 1 Si and 1 Ti"}}, "at_the_top": {"bonds_to_the_slab_Å": {"C1–Ti(s)": [2.4], "C12–Ti(s)": [2.46], "H14–Ti(s)": [1.79], "H14–Si(s)": [1.81]}, "own_bonds_Å": {"C1–C3": 1.52, "C3–C6": 1.54, "C6–C9": 1.54, "C1–C12": 1.41, "C9–C12": 1.52}, "bader_charge_e": -0.57, "bader_charges_e": {"C1": -0.21, "C3": 0.04, "C6": 0.03, "C9": 0.04, "C12": -0.14}, "work_function_eV": {"clean": 4.38, "with_it": 4.11}, "d_band_centre_of_the_bonded_atoms_when_clean_eV": 0.95, "largest_move_of_a_slab_atom_Å": 0.11, "wavenumbers_cm-1": "558i 50 63 89 148 207 212 304 421 583 660 733 801 821 844 889 914 937 997 1016 1053 1086 1108 1164 1196 1252 1259 1269 1307 1387 1424 1431 1444 1529 2889 2915 2934 2946 2958 2997 3030 3064", "structure_Å": "C1 0.00 0.00 2.29; H2 1.08 -0.15 2.24; C3 -0.57 1.22 3.00; H4 -0.03 1.33 3.96; H5 -0.43 2.17 2.46; C6 -2.05 0.86 3.24; H7 -2.45 1.29 4.17; H8 -2.66 1.26 2.41; C9 -2.10 -0.68 3.23; H10 -3.06 -1.07 2.85; H11 -1.97 -1.08 4.25; C12 -0.88 -1.09 2.41; H13 -0.50 -2.11 2.49; H14 -1.67 -1.64 0.99; Ti(s) -0.65 -0.52 0.04; Si(s) -2.14 -2.48 -0.54"}}, "run_times": ["a search for a fragment's poses with the learned potential PET-MAD (86 atoms): 614 s on 16 vCPUs (AMD EPYC).", "a search for a step's saddles with the learned potential PET-MAD (86 atoms): 1,082 s on 16 vCPUs (AMD EPYC).", "rev-vdW-DF2 search for a saddle and its ends in our DFT code, with the learned potential PET-MAD choosing the steps, 2 runs (86 atoms): 341 to 767 s each on 16 vCPUs (AMD EPYC, Intel Xeon).", "rev-vdW-DF2 relaxation of a slab in our DFT code (72 atoms): 31 s on 16 vCPUs (AMD EPYC).", "rev-vdW-DF2 single point on a slab in our DFT code, with a search for lower electronic states, 3 runs (72 to 86 atoms): 14 to 344 s each on 16 vCPUs (AMD EPYC).", "r²SCAN+rVV10 single point on a slab in our DFT code, with a search for lower electronic states, 2 runs (72 to 86 atoms): 104 to 189 s each on 16 vCPUs (AMD EPYC, Intel Xeon).", "optB88-vdW single point on a slab in our DFT code, with a search for lower electronic states, 2 runs (72 to 86 atoms): 25 to 31 s each on 16 vCPUs (AMD EPYC).", "RPBE single point on a slab in our DFT code, with a search for lower electronic states, 2 runs (72 to 86 atoms): 29 to 40 s each on 16 vCPUs (AMD EPYC, Intel Xeon).", "searches for saddles and their ends with a learned potential, and not DFT (86 atoms): 26 s on one shared H100.", "rev-vdW-DF2 force constants of an adsorbate by finite differences in our DFT code, 3 runs (86 atoms): 429 to 1,085 s each on 16 vCPUs (AMD EPYC, Intel Xeon)."]}